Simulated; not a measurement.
{"formula": "HfMn2Pt5", "space_group": "I4/mmm", "property": "magnetic ground state among collinear orders", "method": {"name": "r²SCAN", "program": "dft", "known_error": "On metals of V to Ni other than oxides and halides in our tests, it told rightly whether a magnet has a net moment or is an antiferromagnet in 82 of 96, made strong magnets' net moments 14% too large on average, and gave moments to 13 of 22 that have no magnetic order. Its competing phases and elements may have used any of our builds. Put on one zero, their energies agreed within 0.13 meV per atom in nine of ten, but about one magnetic run in fifty ended in another state."}, "notes": ["The moments are spins alone, and a site's is that within a sphere whose radius is about 0.4 of its atom's shortest bond.", "A label such as Pt1 counts that element's sites, in the structure's order.", "The values with spin–orbit coupling rest on a further run, with no atom moved and the spins started along c. All the others leave it out.", "Plain r²SCAN's moments in the antiferromagnetic metals that we tested were about right where the measured ones are large, but 1 to 2 μB too high where those are about 2 μB or less. Plain r²SCAN also gives moments, small or large, to many metals that have no magnetic order."], "caution": "Some of these results are doubtful; see the notes after them.", "structure": {"cell": {"a": 3.99, "c": 15.485}, "sites": [["Hf", "2a", 0, 0, 0], ["Mn", "4e", 0, 0, 0.2527], ["Pt", "2b", 0, 0, 0.5], ["Pt", "8g", 0, 0.5, 0.1308]], "relaxed_in": "r²SCAN", "starting_structure": "a calculated one from the Alexandria database"}, "values": {"magnetic_order": "antiferromagnetic", "kind_of_order_is_decided_in_this_method": true, "net_moment_μB_per_formula_unit": 0.0, "site_moments_μB": {"Hf": [0.07, -0.07], "Mn": [3.98, -3.98], "Pt1": [0.08, -0.08]}, "with_spin_orbit": {"sizes_of_spin_moments_μB": {"Mn": 3.96}}, "without_it_on_the_same_k_points": {"sizes_of_spin_moments_μB": {"Mn": 3.98}}, "list_of_orders": [{"order": "the ground state's order (spins opposed in all of the Mn–Mn pairs at 2.85 Å, none at 4.02 Å and none at 7.63 Å)", "energy_meV_per_magnetic_atom": -176}, {"order": "spins opposed in all of the Mn–Mn pairs at 2.85 Å, none at 4.02 Å and all at 7.63 Å", "energy_meV_per_magnetic_atom": -166}, {"order": "spins opposed in half of the Mn–Mn pairs at 2.85 Å, all at 4.02 Å and all at 7.63 Å", "energy_meV_per_magnetic_atom": -58}, {"order": "spins opposed in half of the Mn–Mn pairs at 2.85 Å, half at 4.02 Å and all at 7.63 Å", "energy_meV_per_magnetic_atom": -47}, {"order": "parallel spins", "energy_meV_per_magnetic_atom": 0}]}, "ground_state": {"method": "r²SCAN", "program": "dft", "energy_above_hull_meV_per_atom": 36}, "notes_on_the_results": {"notes": ["By their coarse meshes of k-points, the list's energies can be several meV off.", "Spins are opposed in all of the Mn–Mn pairs at 2.82 Å and in none at 3.99 Å. The spins form alternating (100) layers, 2.0 Å apart.", "This is the lowest state found from nine collinear starts. The list's distances and energies, per Mn, are from rougher runs with fewer k-points, on the structure relaxed from parallel spins. With the two compared states relaxed and with the full k-points, this state lies 187 meV per Mn below parallel spins. The list leaves out further states, from −44 up."]}}